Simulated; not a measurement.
{"what": "The passage of one Cs atom through monolayer 1H-MoS₂ with a 21.8° tilt boundary of pentagons and heptagons, with Mo–Mo bonds.", "series": ["Metals through monolayer 1H-MoS₂ with a 21.8° tilt boundary of pentagons and heptagons, with Mo–Mo bonds (the metal changes)", "Cs through openings in monolayer 1H-MoS₂ (the opening changes)"], "method": "Plane-wave PAW DFT in our DFT code, with a smooth cutoff about 450 eV, Gaussian smearing of 0.01 eV, a dipole correction and a search for lower electronic states at each minimum and top. Structures, and every value that names no other method, are from r²SCAN+rVV10 on Γ alone, at its own lattice constant. The values of HSE06+rVV10, rev-vdW-DF2, RPBE are single points at those structures, and not their own minima or saddles. HSE06's rVV10 has our DFT code's own fitted damping. RPBE has no dispersion. Each value under energies includes the change that r²SCAN+rVV10 gave on a Γ-centred 3×3 k-mesh. The periodic cell is neutral, with one guest, and the sheet free-standing, with no substrate, metal film or field. Energies are static, with no zero-point or thermal terms, and with collinear spin and no spin–orbit coupling.", "search": "The learned potential PET-MAD-S 1.6 proposed the structures: it dropped the atom on up to ten spots of each face (or of one, where they're alike) and put it at 16 random places in the sheet, all within 2.6 Å of the defect's middle, and relaxed 6 ways through, of which 2 had their minima relaxed in DFT. The minima and tops given here were then relaxed in r²SCAN+rVV10, with every atom free and the cell fixed, the tops by a climbing elastic band. The atom was also dropped into the widest channel in r²SCAN+rVV10 itself. The path is the lowest over all those hops, which may be joined through copies by symmetry. Hops that looked far lower than the highest weren't climbed. No path was tried on which the atom stays behind in place of one of the sheet's, so a lower route may exist.", "lab_check": "The barriers are unchecked, as we found no measured one for a metal's passage through a known opening. Against related measurements, mostly on supported sheets or bulk crystals, r²SCAN+rVV10 missed two of our marks. Taking a top under the free atom's energy plus 0.3 eV as passable, it gave 4 of 5 reported outcomes (3 of them inferred with DFT's help), but not the only one that was blocked, Au at bilayer silica. For K on graphene it gave a binding 46% (0.46 eV) stronger, and a height just over 7% lower, than those on graphite, against marks of 25% and 7%. It met our marks on 6 bond lengths in graphene's holes (1.2% off on average; 4 are EXAFS fits of N-doped carbon powders) and on adatoms' sites and magnetism (5 of 6 right, but not Co's site).", "known_errors": "The search can miss a lower path or minimum. A second one, with other random starts and twice the effort, moved 5 of 58 random cases' barriers by over 0.1 eV: one down by 0.4 eV (53%), and four up by 8 to 14%. Another learned potential led DFT to a barrier over 0.1 eV lower in 2 of 27 (by 4 to 5%), and to such a deeper minimum in 1 of 28 (by 7% of its binding). Cells about twice as large moved 10 barriers by 0.05 eV on average (1.5% of their mean, but 45% of the smallest), and their binding energies by up to 7%, though the cases that depend most on the k-mesh weren't among them. In 4 cases VASP, on the same structures, differed by up to 0.02 eV in the barrier (at most 8%) and up to 0.13 eV in the binding energy (29% of that one).", "definitions": "A minimum counts if the guest has pulled none of the sheet's atoms from its place and lies within 3.4 Å of the defect's axis, or else only where no other was found. A landing is the lowest such one that an atom dropped from that side relaxed into, which can lie within the sheet, or at which the proposed paths stopped at over 2.1 Å from the middle on that side, if the way from there has the same top. A barrier is the path's top over that landing, so it leaves out the energy to get away again afterwards. The binding energy is the free atom's and the empty sheet's, less that of the deepest minimum that counts, which needn't lie on the path. A height is over the sheet's middle plane, as that lies about the atom. The solid metal is bcc Cs.", "empty_sheet": {"cell": "Mo40S80", "unstrained_lattice_constant_A": 3.172, "faces_are_alike": true, "widest_straight_channel_radius_to_the_nuclei_A": 2.07, "cell_moment_muB": {"r²SCAN+rVV10": 0.0, "HSE06+rVV10": 0.0, "rev-vdW-DF2": 0.0, "RPBE": 0.0}, "highest_filled_and_lowest_empty_level_from_the_upper_vacuum_eV": {"r²SCAN+rVV10": [-5.43, -5.31], "HSE06+rVV10": [-5.77, -5.17]}, "about": "The cell holds two opposed boundaries, 10.5 Å apart, and its sides were relaxed before the guest came. The second has the other element's like bonds, and the levels can be its."}, "free_atom_moment_muB": {"r²SCAN+rVV10": 1.0, "HSE06+rVV10": 1.0, "rev-vdW-DF2": 1.0, "RPBE": 1.0}, "energies": {"barrier_from_above_eV": {"r²SCAN+rVV10": 8.19, "HSE06+rVV10": 7.0, "rev-vdW-DF2": 8.15, "RPBE": 8.86}, "binding_energy_eV": {"r²SCAN+rVV10": 3.64, "HSE06+rVV10": 3.78, "rev-vdW-DF2": 3.23, "RPBE": 2.73}, "top_over_the_free_atom_eV": {"r²SCAN+rVV10": 4.56, "HSE06+rVV10": 3.22, "rev-vdW-DF2": 4.92, "RPBE": 6.14}, "deepest_minimum_over_the_solid_metal_eV": {"r²SCAN+rVV10": -2.86}, "top_over_the_solid_metal_eV": {"r²SCAN+rVV10": 5.33}, "deepest_minimum_over_an_adatom_on_the_perfect_sheet_eV": {"r²SCAN+rVV10": -1.46, "HSE06+rVV10": -1.6, "rev-vdW-DF2": -1.39, "RPBE": -1.35}, "top_over_an_adatom_on_the_perfect_sheet_eV": {"r²SCAN+rVV10": 6.73, "HSE06+rVV10": 5.4, "rev-vdW-DF2": 6.76, "RPBE": 7.52}}, "agreement": {"barrier_from_above": "The 4 functionals span 1.86 eV (23% of r²SCAN+rVV10's value), and agree on the sign.", "binding_energy": "The 4 functionals span 1.05 eV (29% of r²SCAN+rVV10's value), and agree on the sign.", "top_over_the_free_atom": "The 4 functionals span 2.92 eV (64% of r²SCAN+rVV10's value), and agree on the sign."}, "rates": {"about": "log₁₀ of the passages a second of an atom at the upper landing, by Arrhenius's law with an assumed, and not calculated, attempt frequency of 10¹³ per second. It leaves out getting away on the far side, and the atom's leaving by easier ways.", "at_100_C": {"r²SCAN+rVV10": -97.6, "HSE06+rVV10": -81.5, "rev-vdW-DF2": -97.1, "RPBE": -106.7, "spread_in_decades": 25.1}, "at_400_C": {"r²SCAN+rVV10": -48.3, "HSE06+rVV10": -39.4, "rev-vdW-DF2": -48.0, "RPBE": -53.3, "spread_in_decades": 13.9}}, "landing_from_above": {"height_A": 3.96, "nearest_neighbours_A": {"S": [3.41, 3.41, 3.64, 3.64]}, "guest_hirshfeld_moment_muB": 0.0, "guest_bader_charge_e": 0.89, "largest_move_of_a_sheet_atom_A": 0.07, "cell_moment_muB": {"r²SCAN+rVV10": 1.0, "HSE06+rVV10": 1.0, "rev-vdW-DF2": 1.0, "RPBE": 1.0}, "highest_filled_and_lowest_empty_level_from_the_upper_vacuum_eV": {"r²SCAN+rVV10": [-4.81, -4.6], "HSE06+rVV10": [-5.15, -4.47]}}, "top_of_the_path": {"height_A": 0.0, "nearest_neighbours_A": {"Mo": [2.69, 2.69, 3.22, 3.22], "S": [3.1, 3.1, 3.1, 3.1, 3.25, 3.25, 3.53, 3.53]}, "guest_hirshfeld_moment_muB": 0.07, "guest_bader_charge_e": 0.64, "sheet_bonds_opened": ["Mo–Mo from 2.33 to 4.78 Å"], "sheet_bonds_made": ["Mo–S from 3.76 to 2.50 Å", "Mo–S from 3.76 to 2.50 Å", "Mo–S from 3.76 to 2.50 Å", "Mo–S from 3.76 to 2.50 Å"], "largest_move_of_a_sheet_atom_A": 1.28, "cell_moment_muB": {"r²SCAN+rVV10": 1.0, "HSE06+rVV10": 1.0, "rev-vdW-DF2": 1.0, "RPBE": 1.0}, "highest_filled_and_lowest_empty_level_from_the_upper_vacuum_eV": {"r²SCAN+rVV10": [-5.26, -5.18], "HSE06+rVV10": [-5.58, -5.05]}, "energy_of_bending_the_sheet_alone_eV": 4.95}, "path": {"about": "From above to below, in r²SCAN+rVV10, without the finer mesh. Energies count from the landing from above, and the images' include the smearing's entropy.", "steps": [{"minimum_eV": 0.0, "height_A": 3.96, "nearest_neighbours_A": {"S": [3.41, 3.41, 3.64, 3.64]}}, {"hop": "climbed", "top_eV": 8.17, "images_height_A": [3.96, 3.84, 3.41, 1.45, 0.0, -1.54, -3.47, -3.9, -3.96], "images_eV": [0.0, 2.8, 4.36, 7.82, 8.17, 7.71, 4.31, 2.87, 0.0], "images_cell_moment_muB": [1.0, 1.0, 1.0, 1.0, 1.0, 1.0, 1.0, 1.0, 1.0]}, {"minimum_eV": 0.0, "height_A": -3.96, "nearest_neighbours_A": {"S": [3.41, 3.41, 3.64, 3.64]}}], "crosses_this_far_from_the_axis_A": 1.1, "higher_paths_tops_eV": [10.69]}, "structures": {"about": "Cartesian positions in Å, from r²SCAN+rVV10, of the guest and of 24 of the sheet's atoms about its way.", "cell": [[16.932, 0.0, 0.0], [0.0, 20.971, 0.0], [0.0, 0.0, 17.0]], "empty": ["Mo 1.95 1.17 0.00", "S 0.56 2.29 1.57", "S 0.56 2.29 -1.57", "S -2.35 -3.32 1.53", "S -2.35 -3.32 -1.53", "Mo -1.20 -1.83 0.00", "Mo -1.20 1.83 0.00", "S -2.35 3.32 1.53", "S -2.35 3.32 -1.53", "Mo -3.78 0.00 0.00", "S -1.87 0.00 1.51", "S -1.87 0.00 -1.51", "Mo 1.17 4.10 0.00", "S 3.65 1.44 1.61", "S 3.65 1.44 -1.61", "Mo 4.28 3.11 0.00", "Mo 1.17 -4.10 0.00", "Mo 1.95 -1.17 0.00", "S 0.56 -2.29 1.58", "S 0.56 -2.29 -1.57", "S 3.65 -1.44 1.61", "S 3.65 -1.44 -1.61", "Mo 4.69 0.00 0.00", "Mo 4.28 -3.11 0.00"], "landing_from_above": ["Cs 1.27 0.00 3.96", "Mo 1.94 1.17 0.01", "S 0.54 2.32 1.57", "S 0.55 2.29 -1.57", "S -2.37 -3.33 1.53", "S -2.37 -3.32 -1.53", "Mo -1.22 -1.83 0.00", "Mo -1.22 1.83 0.01", "S -2.37 3.33 1.54", "S -2.37 3.32 -1.53", "Mo -3.79 0.00 0.02", "S -1.87 0.00 1.52", "S -1.88 0.00 -1.50", "Mo 1.17 4.10 0.00", "S 3.64 1.45 1.63", "S 3.64 1.44 -1.60", "Mo 4.27 3.10 0.01", "Mo 1.17 -4.10 0.00", "Mo 1.94 -1.17 0.01", "S 0.54 -2.32 1.57", "S 0.55 -2.29 -1.57", "S 3.64 -1.45 1.62", "S 3.64 -1.44 -1.60", "Mo 4.68 0.00 0.02", "Mo 4.27 -3.10 0.01"], "top_of_the_path": ["Cs 1.08 0.00 0.00", "Mo 2.31 2.39 0.00", "S 0.41 2.60 1.56", "S 0.41 2.60 -1.56", "S -2.47 -3.49 1.57", "S -2.47 -3.49 -1.57", "Mo -1.39 -2.06 0.00", "Mo -1.39 2.06 0.00", "S -2.47 3.49 1.57", "S -2.47 3.49 -1.57", "Mo -3.76 0.00 0.00", "S -1.82 0.00 1.47", "S -1.82 0.00 -1.47", "Mo 0.89 4.42 0.00", "S 3.88 1.46 1.57", "S 3.88 1.46 -1.57", "Mo 4.67 3.11 0.00", "Mo 0.89 -4.42 0.00", "Mo 2.31 -2.39 0.00", "S 0.41 -2.60 1.56", "S 0.41 -2.60 -1.56", "S 3.88 -1.46 1.57", "S 3.88 -1.46 -1.57", "Mo 4.96 0.00 0.00", "Mo 4.67 -3.11 0.00"]}, "run_times": ["relaxation with r²SCAN+rVV10 in our DFT code (3 atoms): 6 s on 8 vCPUs (AMD EPYC).", "starting structures, relaxed by the learned potential PET-MAD-S 1.6 (120 atoms): 82 s on 4 vCPUs (AMD EPYC).", "relaxation with r²SCAN+rVV10 in our DFT code (120 atoms): 46 s on 16 vCPUs (AMD EPYC).", "r²SCAN+rVV10 relaxations in our DFT code, with searches for lower electronic states, 7 runs (120 to 121 atoms): 256 to 1,551 s each on 16 vCPUs (AMD EPYC, Intel Xeon).", "a search for resting places and paths, by the learned potential PET-MAD-S 1.6 (121 atoms): 1,703 s on 8 vCPUs (AMD EPYC).", "r²SCAN+rVV10 climbing elastic band in our DFT code, with a search for lower electronic states at its top, 2 runs (121 atoms): 5,778 to 10,477 s each on 16 vCPUs (Intel Xeon).", "single points in our DFT code, with searches for lower electronic states, by r²SCAN+rVV10, rev-vdW-DF2, RPBE, 4 runs (1 to 121 atoms): 65 to 2,413 s each on 16 vCPUs (AMD EPYC).", "HSE06+rVV10 single point in our DFT code, started from r²SCAN+rVV10's, with searches for lower electronic states, 2 runs (121 atoms): 120 to 191 s each on one H100.", "single points in our DFT code, with searches for lower electronic states, by r²SCAN+rVV10 (120 atoms): 2,158 s on 16 vCPUs (Intel Xeon).", "HSE06+rVV10 single point in our DFT code, started from r²SCAN+rVV10's, with searches for lower electronic states, 2 runs (1 to 120 atoms): 26 to 126 s each on one H200.", "r²SCAN+rVV10 relaxation of the solid metal in our DFT code (1 atoms): 25 s on 8 vCPUs (Intel Xeon)."]}